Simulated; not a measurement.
{"formula": "Rb4Ge(P2S6)2", "space_group": "C2/c", "property": "the gap and the moments in a hybrid functional", "method": {"name": "a hybrid functional, starting from the crystal as relaxed in r²SCAN+rVV10", "program": "dft", "settings": {"hybrid": "B3LYP"}, "run_in": "B3LYP", "as_run": ["The DFT code calculated the crystal as relaxed in r²SCAN+rVV10, with no atom moved, in B3LYP, which has 20% exact exchange at every range, with parameters fitted to molecules."], "in_general": "Bands and any moments are made self-consistent in the hybrid from the ground state's magnetic order, with atoms held and without spin–orbit coupling. The less a crystal screens, the more exact exchange it needs. In our tests against 125 nonmagnetic solids' measured gaps, HSE06 was mostly nearer where PBE0 gave under 5 eV, which averaged 0.5 too wide. PBE0 was nearer above. Beyond 6.5 eV both fell short. The DFT code gives the levels and the moments, and our own scripts find the band edges among them."}, "notes": ["The DFT code calculated the crystal as relaxed in r²SCAN+rVV10, with no atom moved, in B3LYP, which has 20% exact exchange at every range, with parameters fitted to molecules."], "values": {"band_gap_by_B3LYP_in_eV": 3.45}, "structure": {"cell": {"a": 12.175, "b": 7.989, "c": 23.532, "beta": 100.16}, "sites": [["Rb", "8f", 0.0913, 0.0756, 0.1874], ["Rb", "8f", 0.1873, 0.4783, 0.5479], ["Ge", "4e", 0, 0.5268, 0.25], ["P", "8f", 0.0913, 0.2959, 0.8726], ["P", "8f", 0.1483, 0.4357, 0.3843], ["S", "8f", 0.0442, 0.2997, 0.4204], ["S", "8f", 0.0693, 0.3414, 0.6809], ["S", "8f", 0.0705, 0.2141, 0.9484], ["S", "8f", 0.1425, 0.3686, 0.2936], ["S", "8f", 0.1843, 0.1656, 0.8267], ["S", "8f", 0.1938, 0.0624, 0.5779]], "relaxed_in": "r²SCAN+rVV10", "starting_structure": "a measured one from the Crystallography Open Database"}, "notes_on_the_results": {"notes": ["Band gap (B3LYP): 3.45 eV, indirect, from a point near k = (0.48, 0, −0.48) to a point near k = (0, 0.08, 0). At their nearest, the two edges' k-points lie 0.27 Å⁻¹ apart. The least direct gap is 3.48 eV, at Γ. r²SCAN+rVV10's own gap is 2.44 eV, and its least direct gap is 2.46 eV. Here k is in the reciprocal axes of the conventional cell."]}, "run_times": {"this_calculation": ["B3LYP single point with band energies (42 atoms, 9 k-points, bands at 7 k-points): 77 s on 32 vCPUs (AMD EPYC)."]}}